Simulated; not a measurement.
{"formula": "AgBr7", "space_group": "P-1", "property": "spin–orbit splittings at the band edges", "method": {"name": "r²SCAN with spin–orbit coupling", "program": "dft", "known_error": "In our tests on 11 semiconductors with no atom heavier than tellurium, r²SCAN's split-off energies were typically 5% under the measured ones (in Carrier and Wei, arXiv:cond-mat/0403409), while its gaps are usually too narrow, and its spin splittings have had only one test against measurement (Sakano et al., arXiv:1205.3005)."}, "notes": ["The bands, and so the gap, were made self-consistent with spin–orbit coupling, with no atom moved.", "The crystal has an inversion, which with time reversal keeps every level twofold, so no band's spins are split.", "Coordinates of k are in the reciprocal axes of the conventional cell.", "The remaining notes are on the crystal's structure and ground state.", "r²SCAN+rVV10 puts Cu's and Ag's filled d levels too high, so such a compound's gap is typically 1 to 2 eV too narrow, and can close."], "caution": "The crystal's structure or ground state is in some doubt; see the notes after the results.", "structure": {"cell": {"a": 8.007, "b": 8.263, "c": 8.73, "alpha": 72.58, "beta": 80.66, "gamma": 63.21}, "sites": [["Ag", "2i", 0.2328, -0.0227, 0.2547], ["Br", "2i", 0.0071, 0.2788, 0.849], ["Br", "2i", 0.0314, 0.7306, 0.4434], ["Br", "2i", 0.0797, 0.7382, 0.714], ["Br", "2i", 0.2979, 0.7478, 0.0436], ["Br", "2i", 0.3878, 0.2338, 0.061], ["Br", "2i", 0.4216, 0.2542, 0.3576], ["Br", "2i", 0.5582, 0.7192, 0.3769]], "relaxed_in": "r²SCAN+rVV10", "starting_structure": "a calculated one from the Open Quantum Materials Database"}, "values": {"r²SCAN_gap_without_the_coupling_eV": 1.28, "r²SCAN_gap_with_the_coupling_eV": 1.26, "valence_top_at": "near k = (0.54, 0.33, 0.12)", "conduction_bottom_at": "near k = (0.27, 0.05, 0.48)", "valence_spin_splitting_meV": 0, "valence_spin_splitting_coefficient_α_eV_Å": 0, "conduction_spin_splitting_meV": 0, "conduction_spin_splitting_coefficient_α_eV_Å": 0}, "ground_state": {"method": "r²SCAN+rVV10", "program": "dft", "energy_above_hull_meV_per_atom": 33, "magnetic_order": "none"}, "notes_on_the_results": {"notes": ["Without the coupling, neither edge is a threefold level that lies clear of the other bands, so no split-off energy is given.", "The remaining notes are on the crystal's structure and ground state.", "The crystal's relaxation moved far from the starting structure."]}, "run_times": {"this_property": ["r²SCAN single point (16 atoms, 3×3×3 k-mesh): 16 s on 4 vCPUs (Intel Xeon).", "r²SCAN single point (16 atoms, 100 k-points): 19 s on 16 vCPUs (Intel Xeon).", "r²SCAN single point with band energies, 4 runs (16 atoms, 3×3×3 k-mesh): from 3 s (bands at 15 k-points) to 19 s (bands at 45 k-points) on 16 vCPUs, summing to 54 s.", "r²SCAN+SOC single point with band energies (16 atoms, 3×3×3 k-mesh, with a search for the band edges over many further k-points): 30 s on 16 vCPUs (Intel Xeon).", "Together these used 29 vCPU-minutes."]}}